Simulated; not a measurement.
{"formula": "K2Ag4S3", "space_group": "C2/m", "property": "refractive index and optical absorption", "method": {"name": "r²SCAN by independent particles, moved to HSE06's gap, without excitons, local fields, phonons or spin–orbit coupling", "program": "dft", "known_error": "In our tests on 54 crystals with direct gaps over 1.2 eV, it missed the refractive index measured below the gap by 3% on average, while Abbe numbers were about a quarter too high, and absorption near the edge was often only half the measured."}, "notes": ["The onsets share the error of HSE06's gap. In our tests on 80 compounds of Cu or Ag, HSE06 missed the measured gap by 0.35 eV on average, and was usually too narrow.", "The remaining notes are on the crystal's structure and ground state.", "r²SCAN puts Cu's and Ag's filled d levels too high, so such a compound's gap is typically 0.6 to 1.1 eV too narrow, and can close."], "caution": "Some of these results are doubtful; see the notes after them.", "structure": {"cell": {"a": 17.573, "b": 4.265, "c": 11.586, "beta": 108.25}, "sites": [["K", "4i", 0.1679, 0, 0.3404], ["K", "4i", 0.3134, 0, 0.1587], ["Ag", "4i", 0.092, 0, 0.0111], ["Ag", "4i", 0.0888, 0, 0.5848], ["Ag", "4i", 0.4777, 0, 0.8677], ["Ag", "4i", 0.4868, 0, 0.6223], ["S", "4i", 0.0332, 0, 0.7753], ["S", "4i", 0.3378, 0, 0.886], ["S", "4i", 0.354, 0, 0.4595]], "relaxed_in": "r²SCAN", "starting_structure": "a measured one from the Crystallography Open Database"}, "values": {"refractive_index_at_long_wavelengths": 2.55, "electronic_permittivity": 6.49, "refractive_index_at_589_nm": 2.71, "refractive_index_at_589_nm_by_polarisation": {"perpendicular to the bc plane": 2.62, "along b": 2.64, "along c": 2.89}, "birefringence_at_long_wavelengths": 0.229, "birefringence_at_589_nm": 0.275, "abbe_number": null, "onset_of_direct_absorption_at_1_per_μm_eV": 0.91, "onset_above_band_gap_eV": 0.03, "onset_of_direct_absorption_at_10_per_μm_eV": 2.16, "direct_absorption_at_589_nm_per_μm": 9.2, "efficiency_of_an_ideal_solar_cell_0.5_μm_thick_by_direct_absorption_percent": 26.1}, "ground_state": {"method": "r²SCAN", "program": "dft", "energy_above_hull_meV_per_atom": 0, "magnetic_order": "none"}, "notes_on_the_results": {"notes": ["Every transition is moved up by 0.50 eV, which makes the least direct gap 0.88 eV, as in HSE06. That is also its band gap.", "The transition across r²SCAN's least direct gap, at Γ, is weak: its Kane energy 2|p|²/m is 0.59 eV, as a mean over polarisations. The first transition at that point whose mean Kane energy is 1 eV or more lies 2.09 eV higher.", "Some polarisation reaches 1 per μm at 0.88 eV, and at 1.60 eV all of them do, a spread of 0.73 eV. The first polarisation lies along b and the last at 39° from a, 90° apart.", "Up to 8 eV, the mean ε₂, smoothed, has peaks of 5.6 at 4.4 eV and 6.2 at 5.3 eV.", "Light of 589 nm lies above the direct gap, so the index there is the real part of a complex one, which we haven't tested and which can change fast with the wavelength. The mean index doesn't rise from 656 nm to 486, where it is 2.73 and 2.62, so it has no Abbe number.", "Sunlight (AM1.5G) offers 52.1 mA/cm² above the band gap of 0.88 eV, of which a film 500 nm thick on a mirror, with no reflection at its front, absorbs 48.1. With only the radiative loss of a perfect absorber with that gap, a film's efficiency would be 26.1%. That is as uncertain as the absorption near the edge.", "The shift exceeds the gap that it corrects, so the strength of the absorption near the edge is uncertain."]}, "run_times": {"this_property": ["HSE06 single point with band energies (18 atoms, 60 k-points, bands at 2 k-points): 38 s on 32 vCPUs (AMD EPYC).", "HSE06 single point (18 atoms, 60 k-points): 2.0 min on 32 vCPUs (AMD EPYC).", "r²SCAN single point with independent-particle optics, 2 runs (18 atoms, 96 k-points): 20 s (1 k-point for the optics, 23 empty bands) and 6.4 min (77 empty bands) on 16 vCPUs (AMD EPYC).", "Together these used 3.2 vCPU-hours."]}}